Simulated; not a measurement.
{"material": "amorphous SiO₂/largely crystalline HfO₂ with an oxide layer of Ba, at 3.6×10¹⁴ cations/cm²", "family": "thinner and thicker dipole layers between amorphous silica and largely crystalline hafnia", "design": {"dopant": "Ba", "codopant": null, "share": 50, "cations": 4}, "added_cations_1e14_per_cm2": {"Ba": 3.63}, "method": "Learned potentials made this structure. NEP89 quenched the two films, and PET-MAD relaxed them, and then, with every mass set to 25 u, melted the middle of the stack at 5000 K, held it at 3200 K for 4.5 ps, cooled it to 1400 K in 9 ps and then to 100 K, and relaxed it. r²SCAN at 500 eV (PAW, Γ point, dipole correction) then relaxed it for up to 12 steps, towards 0.12 eV/Å. Atoms tagged 0 stayed where the potentials put them, and those tagged 2 moved as one body. The undoped stacks' and crystalline oxides' values were calculated beforehand in the DFT code, with the same PAW files. A threshold shift is the vacuum step of a blank, which is the same stack with a layer of HfO₂, less this stack's. The blank's layer has as many cations as this one. What HSE06 adds to the blank is taken from a blank with eight. No cell was tested for whether bonds still join the silica to the hafnia.", "check_against_measurements": "At this dose the method failed its check. With La, Al and Y, mean shifts from the blank were 0.165 V off, where predicting no shift gives 0.166, though the three came out in the measured order. From the stack with no layer, which wasn't the check's zero, they were 0.05 V off. The measured values were interpolated or scaled from other doses, and the other elements and quantities are unchecked at this one. No measured shift was compared for Ba.", "limits": "There is no silicon channel, gate metal or fixed charge, and the layer was put at the interface by hand. The potentials have no explicit long-range electrostatics. PET-MAD's energies favour large dipoles more than r²SCAN's do, so it probably exaggerates differences between layers. The slab's free faces can set its gap. The melt's height is fixed by an assumed volume for each oxide, which the added thickness mostly repeats.", "note": "This is one small glass. Its step scatters from glass to glass by 0.6 to 1.2 V, depending on the layer, so only the mean of many is a prediction. A state's shares are as the DFT code divides it among the atoms, and another division would give other shares.", "zero_of_the_shifts": "The blank only adds HfO₂ to HfO₂, which should shift nothing, yet its vacuum step lies 0.21 ± 0.05 V from that of the stack with no layer, for an unknown cause. So the zero of these shifts is unsure by about that much, and those from the blank were mostly more negative than the measured ones.", "threshold_shift_of_all_cells_V": {"mean": -0.871, "standard_error": 0.087, "cells": 127, "mean_from_the_stack_with_no_layer": -0.658}, "r2SCAN": {"vacuum_step_hafnia_less_silica_eV": -1.392, "slab_gap_eV": 3.701, "highest_filled_state_shares": {"Si": 0.02, "O": 0.95, "Hf": 0.02, "Ba": 0.01}, "lowest_empty_state_shares": {"Si": 0.0, "O": 0.4, "Hf": 0.6, "Ba": 0.0}, "threshold_shift_V": -0.166, "largest_force_left_eV_per_angstrom": 0.097, "dopants": {"Ba": {"effective_coordination_number": 4.99, "oxygen_bond_angstrom": 2.68, "share_of_its_oxygens_on_Si": 0.81, "share_of_its_oxygens_on_Hf": 0.38}}, "Si_O_Si_bridges": 41, "oxygens_on_one_Si": 15, "O_O_bonds": 0}, "structure_from_the_learned_potentials": {"cell_angstrom": [10.5, 10.5, 28.0], "elements": "Si O Si O Si O Si Si O O O Si O Si O O O Si O O O O Si O Si O O O O Si O O O O O O Si Si Si Si Si O O O O O Si O O O O O O O O O Si O O O Si Si O O O Si O Si O O Si Si O O Hf Hf O O Hf O Hf O O O O Hf Hf O Hf O Hf O O Hf O O O O O Hf O Hf O O O O Hf O O O O Hf O O Hf O O Hf Hf O O Hf O Hf Hf O Hf O O O Hf O O O Hf O O O O O O Hf Hf O O Ba Ba O Ba O Ba O", "tags": "01010000111111011111110110011001001011101000011110000010000101001101001012122112212112211222111221112121111122121111221112221212122122122212122211111111", "positions_angstrom": [[3.743, 9.258, 7.227], [7.276, 5.604, 10.825], [0.996, 9.025, 6.385], [4.983, 4.405, 10.33], [5.669, 6.847, 7.393], [3.729, 0.395, 7.44], [1.188, 6.043, 6.066], [9.689, 3.949, 5.834], [9.267, 9.024, 12.553], [3.755, 9.251, 13.387], [8.74, 5.37, 14.371], [8.719, 1.29, 9.302], [0.252, 8.769, 10.315], [2.103, 1.491, 10.754], [6.398, 7.084, 8.818], [10.451, 8.416, 15.089], [4.933, 6.638, 11.647], [5.854, 1.224, 17.254], [0.713, 2.196, 11.183], [8.828, 0.097, 10.398], [5.638, 2.794, 17.819], [1.82, 0.408, 9.579], [3.985, 4.706, 6.187], [9.91, 4.112, 12.341], [4.941, 4.024, 14.233], [5.349, 4.508, 5.261], [6.988, 3.467, 7.095], [8.891, 2.679, 10.183], [5.625, 1.864, 10.958], [10.188, 5.199, 8.5], [9.614, 4.097, 7.462], [0.772, 4.457, 14.742], [8.946, 6.193, 8.784], [3.477, 3.138, 6.426], [2.75, 0.715, 12.007], [4.702, 2.614, 8.507], [5.78, 5.304, 11.453], [10.229, 9.412, 13.846], [4.697, 2.787, 10.114], [4.295, 1.884, 7.123], [10.165, 3.389, 10.933], [2.595, 9.152, 6.077], [4.532, 5.652, 7.437], [8.241, 4.316, 5.129], [0.747, 9.041, 7.996], [3.067, 2.727, 10.393], [9.312, 9.115, 10.919], [9.247, 10.029, 17.169], [8.173, 8.07, 10.444], [8.18, 1.117, 6.091], [0.695, 7.567, 5.718], [9.844, 1.242, 8.1], [0.072, 10.287, 5.897], [0.232, 5.026, 5.248], [2.534, 8.783, 10.942], [2.716, 5.594, 5.662], [6.854, 4.629, 5.944], [5.634, 1.477, 6.31], [7.288, 1.22, 8.502], [0.26, 4.539, 9.875], [9.772, 1.103, 6.449], [9.815, 4.214, 14.0], [5.046, 8.304, 6.89], [3.22, 8.6, 8.62], [5.831, 4.506, 12.862], [7.714, 6.718, 9.723], [6.85, 6.189, 6.453], [1.647, 9.273, 9.456], [0.929, 5.877, 7.677], [10.278, 2.436, 5.65], [2.607, 9.607, 12.36], [7.044, 1.832, 7.005], [6.36, 6.575, 16.36], [3.056, 3.068, 20.858], [2.925, 10.33, 18.536], [1.807, 6.56, 22.445], [5.911, 4.814, 22.868], [9.642, 8.271, 19.146], [0.352, 2.926, 18.442], [0.661, 4.811, 22.871], [1.808, 3.062, 22.445], [9.585, 4.623, 19.243], [8.306, 3.062, 20.859], [4.488, 0.35, 17.055], [9.073, 6.391, 16.907], [9.719, 8.31, 21.34], [7.058, 3.063, 22.445], [4.314, 7.977, 19.104], [3.566, 3.136, 18.58], [0.663, 8.311, 22.865], [4.47, 8.314, 21.34], [5.585, 10.064, 21.055], [1.786, 8.524, 18.826], [7.712, 5.088, 16.032], [8.383, 3.302, 17.107], [0.663, 1.313, 22.868], [8.305, 6.565, 20.858], [9.384, 1.674, 19.195], [9.592, 0.285, 14.427], [5.531, 6.548, 18.167], [3.104, 4.816, 22.817], [8.69, 6.439, 18.751], [0.333, 6.559, 21.055], [4.383, 4.95, 19.23], [1.795, 9.994, 16.847], [0.233, 2.198, 16.645], [8.112, 9.705, 18.75], [4.475, 2.528, 13.987], [0.336, 3.063, 21.054], [3.054, 10.062, 20.857], [9.049, 2.842, 14.466], [9.72, 4.81, 21.342], [7.102, 7.982, 18.614], [7.049, 5.125, 18.588], [9.023, 1.445, 15.943], [3.068, 3.344, 16.623], [8.355, 1.316, 22.816], [1.806, 10.061, 22.442], [0.412, 8.581, 17.046], [4.237, 1.304, 19.341], [6.142, 4.11, 15.3], [9.72, 1.313, 21.341], [5.912, 1.312, 22.87], [7.056, 6.563, 22.444], [7.541, 3.05, 18.842], [3.105, 8.313, 22.815], [2.553, 6.672, 18.721], [3.104, 1.314, 22.81], [1.894, 1.648, 18.716], [8.352, 4.814, 22.813], [4.47, 4.814, 21.341], [1.307, 6.699, 17.006], [8.355, 8.313, 22.817], [8.304, 10.064, 20.859], [2.296, 5.053, 15.995], [5.584, 3.063, 21.056], [3.055, 6.563, 20.858], [5.913, 8.315, 22.867], [3.744, 5.133, 14.536], [0.331, 10.062, 21.055], [3.756, 6.279, 17.122], [4.472, 1.313, 21.339], [7.058, 10.063, 22.446], [5.584, 6.565, 21.053], [6.91, 1.118, 16.002], [3.069, 6.287, 9.991], [2.518, 1.224, 14.975], [1.805, 4.503, 18.515], [6.719, 1.564, 13.09], [6.91, 0.863, 18.536], [5.17, 7.429, 14.128], [1.187, 9.664, 13.18]]}, "structure_after_r2SCAN": {"cell_angstrom": [10.5, 10.5, 28.0], "elements": "Si O Si O Si O Si Si O O O Si O Si O O O Si O O O O Si O Si O O O O Si O O O O O O Si Si Si Si Si O O O O O Si O O O O O O O O O Si O O O Si Si O O O Si O Si O O Si Si O O Hf Hf O O Hf O Hf O O O O Hf Hf O Hf O Hf O O Hf O O O O O Hf O Hf O O O O Hf O O O O Hf O O Hf O O Hf Hf O O Hf O Hf Hf O Hf O O O Hf O O O Hf O O O O O O Hf Hf O O Ba Ba O Ba O Ba O", "tags": "01010000111111011111110110011001001011101000011110000010000101001101001012122112212112211222111221112121111122121111221112221212122122122212122211111111", "positions_angstrom": [[3.743, 9.258, 7.227], [7.289, 5.634, 10.82], [0.996, 9.025, 6.385], [4.984, 4.431, 10.288], [5.669, 6.847, 7.393], [3.729, 0.395, 7.44], [1.188, 6.043, 6.066], [9.689, 3.949, 5.834], [9.268, 8.95, 12.486], [3.779, 9.269, 13.355], [8.723, 5.303, 14.212], [8.719, 1.295, 9.292], [0.283, 8.756, 10.294], [2.122, 1.478, 10.714], [6.398, 7.084, 8.818], [10.457, 8.319, 14.961], [4.929, 6.641, 11.625], [5.911, 1.114, 17.064], [0.715, 2.159, 11.122], [8.863, 0.114, 10.394], [5.692, 2.679, 17.634], [1.852, 0.397, 9.54], [3.985, 4.706, 6.187], [9.977, 4.127, 12.253], [4.939, 3.956, 14.114], [5.349, 4.508, 5.261], [6.988, 3.467, 7.095], [8.887, 2.693, 10.155], [5.647, 1.893, 10.921], [10.188, 5.199, 8.5], [9.614, 4.097, 7.462], [0.778, 4.415, 14.644], [8.946, 6.193, 8.784], [3.477, 3.138, 6.426], [2.754, 0.697, 11.968], [4.702, 2.614, 8.507], [5.788, 5.319, 11.41], [10.26, 9.338, 13.74], [4.697, 2.811, 10.102], [4.295, 1.884, 7.123], [10.194, 3.367, 10.87], [2.595, 9.152, 6.077], [4.532, 5.652, 7.437], [8.241, 4.316, 5.129], [0.747, 9.041, 7.996], [3.07, 2.735, 10.383], [9.335, 9.111, 10.864], [9.3, 9.954, 17.0], [8.172, 8.118, 10.352], [8.18, 1.117, 6.091], [0.695, 7.567, 5.718], [9.844, 1.242, 8.1], [0.072, 10.287, 5.897], [0.232, 5.026, 5.248], [2.576, 8.759, 10.902], [2.716, 5.594, 5.662], [6.854, 4.629, 5.944], [5.634, 1.477, 6.31], [7.288, 1.22, 8.502], [0.3, 4.524, 9.84], [9.772, 1.103, 6.449], [9.834, 4.171, 13.894], [5.046, 8.304, 6.89], [3.22, 8.6, 8.62], [5.851, 4.486, 12.791], [7.717, 6.734, 9.706], [6.85, 6.189, 6.453], [1.677, 9.262, 9.433], [0.929, 5.877, 7.677], [10.278, 2.436, 5.65], [2.646, 9.587, 12.305], [7.044, 1.832, 7.005], [6.404, 6.477, 16.202], [3.117, 2.96, 20.654], [2.999, 10.223, 18.338], [1.868, 6.452, 22.24], [5.972, 4.706, 22.664], [9.696, 8.167, 18.937], [0.426, 2.826, 18.266], [0.722, 4.703, 22.667], [1.869, 2.954, 22.24], [9.65, 4.518, 19.047], [8.367, 2.953, 20.654], [4.555, 0.227, 16.865], [9.111, 6.262, 16.714], [9.78, 8.202, 21.136], [7.119, 2.954, 22.241], [4.366, 7.896, 18.921], [3.643, 3.024, 18.38], [0.724, 8.203, 22.66], [4.531, 8.206, 21.136], [5.646, 9.956, 20.851], [1.836, 8.456, 18.667], [7.727, 4.967, 15.872], [8.426, 3.19, 16.936], [0.724, 1.204, 22.663], [8.366, 6.457, 20.654], [9.452, 1.568, 18.994], [9.665, 0.234, 14.295], [5.581, 6.444, 17.997], [3.165, 4.708, 22.612], [8.75, 6.328, 18.547], [0.394, 6.451, 20.851], [4.441, 4.845, 19.031], [1.851, 9.908, 16.666], [0.296, 2.116, 16.472], [8.156, 9.594, 18.56], [4.484, 2.47, 13.824], [0.397, 2.954, 20.85], [3.115, 9.954, 20.652], [9.088, 2.781, 14.333], [9.781, 4.702, 21.137], [7.156, 7.872, 18.43], [7.1, 5.012, 18.393], [9.079, 1.358, 15.808], [3.151, 3.241, 16.437], [8.416, 1.208, 22.612], [1.868, 9.953, 22.237], [0.46, 8.511, 16.906], [4.309, 1.188, 19.138], [6.13, 3.992, 15.198], [9.782, 1.205, 21.136], [5.973, 1.204, 22.666], [7.117, 6.455, 22.239], [7.588, 2.939, 18.662], [3.166, 8.204, 22.611], [2.6, 6.608, 18.549], [3.165, 1.206, 22.605], [1.971, 1.562, 18.522], [8.413, 4.706, 22.609], [4.531, 4.706, 21.137], [1.325, 6.628, 16.877], [8.416, 8.205, 22.612], [8.365, 9.956, 20.655], [2.319, 4.962, 15.896], [5.645, 2.955, 20.852], [3.116, 6.455, 20.654], [5.974, 8.207, 22.663], [3.737, 5.061, 14.405], [0.392, 9.953, 20.85], [3.79, 6.219, 16.948], [4.533, 1.204, 21.135], [7.119, 9.955, 22.241], [5.645, 6.456, 20.849], [6.954, 1.007, 15.808], [3.006, 6.246, 10.048], [2.508, 1.193, 14.807], [1.872, 4.425, 18.255], [6.798, 1.577, 12.991], [6.975, 0.759, 18.34], [5.132, 7.399, 14.105], [1.211, 9.582, 13.079]]}, "run_times": ["melt and quench of 2 cells with the learned potential PET-MAD, 64 runs (152 atoms): 2,449 to 5,325 s each on 4 vCPUs (AMD EPYC, Intel Xeon).", "r²SCAN relaxation, 127 runs (152 atoms): 85 to 1,193 s each on 16 vCPUs (AMD EPYC, Intel Xeon).", "HSE06 single point, 4 runs (152 atoms): 328 to 542 s each on 16 vCPUs (AMD EPYC)."]}